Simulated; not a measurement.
{"material": "amorphous SiO₂/largely crystalline HfO₂ with an oxide layer of 75% Po and 25% Lu", "family": "dipole layers between amorphous silica and largely crystalline hafnia", "design": {"dopant": "Lu", "codopant": "Po", "share": 75}, "added_cations_1e14_per_cm2": {"Lu": 1.81, "Po": 5.44}, "method": "Learned potentials made this structure. NEP89 quenched the two films, and PET-MAD relaxed them, and then, with every mass set to 25 u, melted the middle of the stack at 5000 K, held it at 3200 K for 4.5 ps, cooled it to 1400 K in 9 ps and then to 100 K, and relaxed it. r²SCAN at 500 eV (PAW, Γ point, dipole correction) then relaxed it for up to 12 steps, towards 0.12 eV/Å. Atoms tagged 0 stayed where the potentials put them, and those tagged 2 moved as one body. The undoped stacks' and crystalline oxides' values were calculated beforehand in the DFT code, with the same PAW files. A threshold shift is the vacuum step of a blank, which is the same stack with a layer of HfO₂, less this stack's.", "check_against_measurements": "This method missed its check: for six elements, differences between mean shifts were 0.32 V off, where 0.25 was allowed and predicting no change gives 0.44. That supports a large change's direction, and not its size. The other quantities are unchecked. No measured shift was compared for Lu. No measured shift was compared for Po.", "limits": "There is no silicon channel, gate metal or fixed charge, and the layer was put at the interface by hand. The potentials have no explicit long-range electrostatics. PET-MAD's energies favour large dipoles more than r²SCAN's do, so it probably exaggerates differences between layers. The slab's free faces can set its gap. The melt's height is fixed by an assumed volume for each oxide, which the added thickness mostly repeats.", "note": "This is one small glass. Its step scatters from glass to glass by 0.6 to 1.2 V, depending on the layer, so only the mean of many is a prediction. A state's shares are as the DFT code divides it among the atoms, and another division would give other shares.", "zero_of_the_shifts": "The blank only adds HfO₂ to HfO₂, which should shift nothing, yet its vacuum step lies 0.26 ± 0.05 V from that of the stack with no layer, for an unknown cause. So the zero of these shifts is unsure by about that much, and those from the blank were mostly more negative than the measured ones.", "threshold_shift_of_all_cells_V": {"mean": -0.796, "standard_error": 0.071, "cells": 125, "mean_from_the_stack_with_no_layer": -0.527}, "r2SCAN": {"vacuum_step_hafnia_less_silica_eV": -0.56, "slab_gap_eV": 3.641, "highest_filled_state_shares": {"O": 0.89, "Si": 0.0, "Hf": 0.03, "Lu": 0.0, "Po": 0.07}, "lowest_empty_state_shares": {"O": 0.48, "Si": 0.04, "Hf": 0.02, "Lu": 0.0, "Po": 0.46}, "threshold_shift_V": -0.901, "largest_force_left_eV_per_angstrom": 0.055, "dopants": {"Lu": {"effective_coordination_number": 5.33, "oxygen_bond_angstrom": 2.212, "share_of_its_oxygens_on_Si": 0.55, "share_of_its_oxygens_on_Hf": 0.45}, "Po": {"effective_coordination_number": 3.7, "oxygen_bond_angstrom": 2.089, "share_of_its_oxygens_on_Si": 0.16, "share_of_its_oxygens_on_Hf": 0.68}}, "Si_O_Si_bridges": 41, "oxygens_on_one_Si": 14, "O_O_bonds": 0}, "structure_from_the_learned_potentials": {"cell_angstrom": [10.5, 10.5, 30.0], "elements": "O Si O O O O O O O O O O O Si Si Si O O Si Si O O O O Si Si O Si Si O Si O Si O O O O Si O Si Si O O O Si O O O O O Si O O O O O O O Si O Si O Si O O Si Si Si Si O O O Hf O O Hf Hf O O O O O O O O O O O O Hf O O O Hf O Hf O O O O O O Hf O Hf O O Hf Hf Hf O O Hf O O O Hf Hf O O O O Hf O Hf Hf O Hf O Hf O Hf O O Hf Hf O O O Hf O O O Hf O Lu Po O O O O O O Po Po Po Lu O O Po O O O O Po O O", "tags": "01100111000100001100110111110001100100111000001010010110000111100011001111121122222111212221111211212221112211212222112211212122112221122211121211111111111111111111111", "positions_angstrom": [[9.02, 7.674, 6.329], [7.85, 8.54, 14.599], [5.624, 8.624, 11.733], [6.569, 7.898, 8.939], [5.704, 0.952, 7.981], [6.357, 0.354, 12.939], [0.317, 8.027, 13.361], [2.633, 1.712, 9.964], [7.184, 9.766, 6.391], [5.627, 4.313, 5.763], [6.888, 3.154, 7.648], [8.705, 8.105, 15.918], [9.786, 10.264, 6.289], [10.114, 6.482, 6.667], [3.222, 9.884, 6.609], [6.782, 3.162, 6.019], [3.705, 6.026, 15.004], [1.987, 6.073, 13.012], [4.653, 4.762, 7.029], [9.652, 3.538, 6.304], [5.701, 6.144, 10.644], [0.903, 7.202, 10.879], [3.261, 10.345, 8.161], [5.271, 2.549, 10.053], [4.868, 7.251, 11.451], [2.088, 7.859, 10.006], [1.874, 9.478, 10.025], [3.219, 6.841, 13.7], [9.175, 4.836, 8.926], [6.327, 1.685, 5.529], [5.993, 0.391, 6.457], [8.795, 3.382, 12.811], [5.757, 10.214, 11.582], [0.166, 2.249, 6.162], [3.303, 5.57, 6.604], [6.71, 9.448, 15.433], [5.41, 5.811, 7.994], [2.508, 6.942, 7.021], [4.359, 0.44, 11.279], [3.963, 1.97, 10.888], [7.629, 8.991, 9.613], [2.224, 7.022, 8.614], [3.272, 8.268, 6.529], [9.987, 6.098, 8.259], [8.67, 9.215, 6.82], [1.891, 0.118, 5.988], [6.772, 10.29, 10.238], [4.352, 3.371, 7.865], [0.164, 6.241, 16.655], [10.084, 5.055, 5.857], [0.534, 0.724, 6.691], [9.713, 4.211, 10.35], [1.067, 7.062, 6.31], [2.061, 9.986, 18.149], [1.302, 9.963, 15.563], [8.748, 9.251, 8.441], [8.274, 3.358, 5.448], [9.363, 3.619, 7.887], [5.638, 2.512, 8.454], [3.467, 2.84, 12.152], [7.777, 3.629, 14.094], [3.489, 7.579, 10.741], [9.991, 4.106, 11.966], [4.597, 10.316, 5.889], [0.81, 0.624, 8.321], [6.348, 6.304, 9.194], [2.152, 2.736, 13.173], [0.627, 6.776, 12.43], [2.168, 0.381, 9.211], [7.698, 5.417, 9.19], [10.005, 5.634, 12.491], [0.861, 3.284, 12.296], [8.982, 7.907, 20.197], [7.219, 8.449, 20.964], [7.148, 0.726, 20.638], [2.009, 0.755, 24.12], [2.085, 9.674, 20.182], [8.494, 7.555, 18.291], [3.758, 7.154, 24.551], [3.758, 9.961, 24.492], [7.257, 9.962, 24.5], [7.26, 1.904, 24.55], [3.759, 4.711, 24.497], [5.525, 3.092, 18.779], [3.938, 5.946, 20.104], [6.49, 6.46, 16.64], [8.998, 4.758, 22.544], [2.052, 1.147, 13.627], [9.007, 7.479, 22.736], [9.008, 0.757, 24.122], [5.507, 10.006, 22.538], [8.561, 8.695, 10.94], [4.604, 6.529, 12.865], [5.66, 9.871, 20.399], [0.215, 8.837, 20.924], [2.009, 6.006, 24.124], [0.292, 2.59, 16.657], [4.344, 1.278, 15.869], [8.997, 10.006, 22.538], [1.048, 0.952, 20.269], [7.256, 4.713, 24.505], [5.507, 4.757, 22.543], [5.51, 0.756, 24.124], [0.32, 3.486, 20.876], [8.671, 6.05, 16.824], [3.815, 8.845, 20.91], [3.758, 1.902, 24.55], [0.259, 3.342, 23.024], [1.451, 9.659, 13.624], [1.983, 2.676, 19.783], [2.006, 4.753, 22.542], [7.276, 3.719, 20.918], [3.76, 8.591, 23.021], [2.009, 2.227, 22.732], [5.509, 7.478, 22.738], [2.006, 10.002, 22.537], [6.132, 0.848, 15.085], [9.068, 4.26, 20.144], [0.256, 9.961, 24.49], [0.259, 7.154, 24.55], [4.167, 0.557, 19.628], [2.798, 2.259, 17.96], [0.259, 8.59, 23.02], [9.183, 2.226, 19.265], [7.258, 3.347, 23.027], [9.086, 0.683, 20.561], [7.26, 7.155, 24.552], [3.759, 3.342, 23.024], [1.644, 4.62, 18.819], [5.398, 4.332, 20.303], [0.26, 1.902, 24.549], [9.007, 6.008, 24.127], [5.511, 2.229, 22.738], [6.334, 5.831, 19.344], [7.792, 9.415, 17.428], [5.51, 6.007, 24.128], [9.009, 2.23, 22.736], [0.257, 4.712, 24.495], [6.117, 9.172, 18.563], [4.753, 1.542, 17.991], [3.586, 3.306, 20.835], [2.008, 7.476, 22.734], [2.526, 7.403, 16.643], [7.258, 8.596, 23.024], [9.812, 6.112, 20.274], [5.949, 5.861, 14.604], [8.877, 0.0, 12.002], [6.314, 4.07, 13.654], [8.767, 9.659, 13.82], [1.798, 7.75, 19.188], [8.763, 4.604, 18.186], [9.169, 0.278, 16.854], [8.252, 4.745, 15.225], [5.062, 6.818, 18.146], [0.947, 8.572, 17.185], [2.19, 5.308, 16.532], [2.062, 1.595, 15.962], [4.069, 5.15, 17.453], [8.962, 9.799, 19.22], [8.89, 2.284, 17.136], [0.328, 10.453, 12.072], [7.644, 2.158, 14.835], [2.303, 3.387, 14.64], [3.031, 8.447, 13.66], [1.889, 6.027, 20.322], [6.576, 0.888, 17.11], [7.207, 7.337, 13.82]]}, "structure_after_r2SCAN": {"cell_angstrom": [10.5, 10.5, 30.0], "elements": "O Si O O O O O O O O O O O Si Si Si O O Si Si O O O O Si Si O Si Si O Si O Si O O O O Si O Si Si O O O Si O O O O O Si O O O O O O O Si O Si O Si O O Si Si Si Si O O O Hf O O Hf Hf O O O O O O O O O O O O Hf O O O Hf O Hf O O O O O O Hf O Hf O O Hf Hf Hf O O Hf O O O Hf Hf O O O O Hf O Hf Hf O Hf O Hf O Hf O O Hf Hf O O O Hf O O O Hf O Lu Po O O O O O O Po Po Po Lu O O Po O O O O Po O O", "tags": "01100111000100001100110111110001100100111000001010010110000111100011001111121122222111212221111211212221112211212222112211212122112221122211121211111111111111111111111", "positions_angstrom": [[9.02, 7.674, 6.329], [7.924, 8.388, 14.524], [5.659, 8.611, 11.712], [6.569, 7.898, 8.939], [5.704, 0.952, 7.981], [6.438, 0.32, 12.898], [0.412, 7.999, 13.364], [2.665, 1.7, 9.963], [7.184, 9.766, 6.391], [5.627, 4.313, 5.763], [6.888, 3.154, 7.648], [8.85, 7.959, 15.791], [9.786, 10.264, 6.289], [10.114, 6.482, 6.667], [3.222, 9.884, 6.609], [6.782, 3.162, 6.019], [3.813, 5.897, 14.943], [2.061, 6.026, 12.994], [4.653, 4.762, 7.029], [9.652, 3.538, 6.304], [5.702, 6.123, 10.631], [0.941, 7.178, 10.886], [3.261, 10.345, 8.161], [5.306, 2.546, 10.052], [4.896, 7.241, 11.446], [2.11, 7.853, 10.01], [1.887, 9.472, 10.024], [3.307, 6.767, 13.686], [9.175, 4.836, 8.926], [6.327, 1.685, 5.529], [5.993, 0.391, 6.457], [8.859, 3.312, 12.723], [5.798, 10.2, 11.557], [0.166, 2.249, 6.162], [3.303, 5.57, 6.604], [6.821, 9.301, 15.39], [5.41, 5.811, 7.994], [2.508, 6.942, 7.021], [4.398, 0.433, 11.277], [4.0, 1.961, 10.879], [7.643, 8.973, 9.611], [2.224, 7.022, 8.614], [3.272, 8.268, 6.529], [9.987, 6.098, 8.259], [8.67, 9.215, 6.82], [1.891, 0.118, 5.988], [6.805, 10.286, 10.219], [4.352, 3.371, 7.865], [0.357, 6.112, 16.56], [10.084, 5.055, 5.857], [0.534, 0.724, 6.691], [9.763, 4.223, 10.329], [1.067, 7.062, 6.31], [2.279, 9.887, 18.047], [1.449, 9.897, 15.495], [8.748, 9.251, 8.441], [8.274, 3.358, 5.448], [9.363, 3.619, 7.887], [5.638, 2.512, 8.454], [3.531, 2.863, 12.122], [7.904, 3.489, 14.059], [3.516, 7.582, 10.741], [10.06, 4.079, 11.937], [4.597, 10.316, 5.889], [0.81, 0.624, 8.321], [6.348, 6.304, 9.194], [2.228, 2.713, 13.144], [0.696, 6.738, 12.438], [2.168, 0.381, 9.211], [7.698, 5.417, 9.19], [10.075, 5.592, 12.502], [0.932, 3.26, 12.276], [9.226, 7.778, 20.097], [7.472, 8.33, 20.855], [7.4, 0.614, 20.542], [2.266, 0.632, 24.007], [2.309, 9.529, 20.084], [8.773, 7.435, 18.182], [4.015, 7.03, 24.439], [4.014, 9.837, 24.38], [7.513, 9.839, 24.387], [7.516, 1.781, 24.438], [4.015, 4.588, 24.385], [5.807, 3.063, 18.64], [4.138, 5.831, 20.042], [6.673, 6.365, 16.581], [9.255, 4.635, 22.431], [2.173, 1.111, 13.554], [9.264, 7.356, 22.624], [9.264, 0.634, 24.01], [5.764, 9.883, 22.426], [8.582, 8.658, 10.921], [4.684, 6.476, 12.84], [5.916, 9.766, 20.296], [0.466, 8.701, 20.816], [2.265, 5.882, 24.012], [0.491, 2.446, 16.629], [4.543, 1.206, 15.772], [9.254, 9.883, 22.426], [1.323, 0.83, 20.166], [7.513, 4.59, 24.393], [5.764, 4.634, 22.43], [5.766, 0.633, 24.011], [0.575, 3.382, 20.769], [8.888, 5.92, 16.73], [4.066, 8.747, 20.78], [4.015, 1.778, 24.437], [0.516, 3.219, 22.912], [1.579, 9.623, 13.564], [2.218, 2.576, 19.692], [2.263, 4.63, 22.429], [7.52, 3.619, 20.806], [4.017, 8.468, 22.909], [2.266, 2.104, 22.62], [5.765, 7.355, 22.626], [2.262, 9.879, 22.424], [6.322, 0.729, 15.04], [9.308, 4.131, 20.031], [0.513, 9.838, 24.377], [0.516, 7.03, 24.437], [4.496, 0.467, 19.477], [3.032, 2.208, 17.858], [0.516, 8.467, 22.908], [9.428, 2.099, 19.183], [7.515, 3.224, 22.914], [9.326, 0.556, 20.48], [7.516, 7.032, 24.44], [4.016, 3.219, 22.911], [1.871, 4.526, 18.758], [5.642, 4.253, 20.204], [0.517, 1.779, 24.436], [9.264, 5.884, 24.015], [5.767, 2.106, 22.626], [6.57, 5.795, 19.304], [8.022, 9.262, 17.337], [5.766, 5.883, 24.016], [9.265, 2.107, 22.624], [0.514, 4.588, 24.383], [6.362, 8.975, 18.471], [4.99, 1.521, 17.886], [3.84, 3.185, 20.719], [2.265, 7.353, 22.622], [2.705, 7.333, 16.539], [7.515, 8.473, 22.912], [10.066, 5.983, 20.152], [6.031, 5.718, 14.59], [8.934, -0.076, 11.982], [6.396, 3.874, 13.702], [8.785, 9.547, 13.74], [2.013, 7.607, 19.102], [8.971, 4.459, 18.074], [9.357, 0.146, 16.753], [8.413, 4.608, 15.152], [5.282, 6.745, 18.102], [1.163, 8.485, 17.111], [2.387, 5.202, 16.514], [2.258, 1.497, 15.911], [4.288, 5.091, 17.367], [9.212, 9.673, 19.129], [9.096, 2.141, 17.074], [0.368, 10.433, 12.082], [7.882, 2.002, 14.769], [2.401, 3.333, 14.62], [3.135, 8.374, 13.641], [2.103, 5.9, 20.276], [6.781, 0.783, 17.046], [7.268, 7.197, 13.739]]}, "run_times": ["melt and quench of 2 cells with the learned potential PET-MAD, 64 runs (167 atoms): 2,198 to 5,566 s each on 4 vCPUs (AMD EPYC, Intel Xeon).", "r²SCAN relaxation, 126 runs (167 atoms): 464 to 2,508 s each on 16 vCPUs (AMD EPYC, Intel Xeon).", "HSE06 single point, 4 runs (167 atoms): 649 to 1,400 s each on 16 vCPUs (AMD EPYC, Intel Xeon)."]}